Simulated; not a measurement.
{"formula": "CsBiO2", "space_group": "C2/c", "property": "Seebeck coefficient against doping and temperature", "of": {"carriers": "electrons"}, "method": {"name": "Boltzmann equation at a constant relaxation time, on r²SCAN's bands with spin–orbit coupling", "program": "The DFT code and BoltzTraP2 26.3.1", "known_error": "In our only tests with gaps over 1 eV in r²SCAN, on three oxides and TiCoSb, whose gaps reach 2.2 eV, it fell short of all 14 measured coefficients, typically by a third."}, "notes": ["BoltzTraP2 interpolated the bands from 213 k-points that symmetry leaves distinct, and misses further points near the edges by about 1 meV.", "Each mass is that of one parabolic band with as many electrons and the same conductivity or Seebeck coefficient.", "The values without an axis are for grains of all orientations side by side. In so low a symmetry the axes are the conductivity's principal ones, which are found anew at each doping and temperature.", "While one sign of carrier conducts, the coefficient depends on how the relaxation time changes with energy, and not on its length. The second set of values has scattering in proportion to the density of states, which in doped crystals missed measurements by more, nearly always falling short, and sometimes had the wrong sign.", "Doping only moves the Fermi level in the static crystal's bands, which is crude at 10²¹ per cm³. Phonon drag and polarons are left out, and whether the crystal can be so doped or so heated isn't calculated."], "structure": {"cell": {"a": 8.308, "b": 9.403, "c": 5.976, "beta": 122.69}, "sites": [["Cs", "4e", 0, 0.1417, 0.25], ["Bi", "4e", 0, 0.5869, 0.25], ["O", "8f", 0.1752, 0.4469, 0.208]], "relaxed_in": "r²SCAN", "starting_structure": "a calculated one from the Materials Project"}, "values": {"net_doping_per_cm3": [1e+18, 1e+19, 1e+20, 1e+21], "seebeck_coefficient_microvolt_per_K": {"300 K": [-574, -376, -190, -60], "600 K": [-669, -471, -277, -102], "900 K": [-715, -517, -320, -131]}, "seebeck_coefficient_with_scattering_by_density_of_states_microvolt_per_K": {"300 K": [-519, -323, -144, -51], "600 K": [-619, -422, -231, -87], "900 K": [-677, -480, -285, -115]}, "seebeck_coefficient_by_axis_microvolt_per_K": {"best conducting": {"300 K": [-569, -372, -183, -61], "600 K": [-674, -476, -281, -104], "900 K": [-718, -520, -323, -132]}, "second": {"300 K": [-578, -380, -195, -56], "600 K": [-659, -461, -267, -98], "900 K": [-708, -509, -313, -129]}, "third": {"300 K": [-575, -378, -197, -64], "600 K": [-679, -481, -287, -106], "900 K": [-723, -525, -328, -135]}}, "conductivity_over_relaxation_time_1e18_per_ohm_m_s": {"300 K": [0.023, 0.23, 2.3, 22], "600 K": [0.022, 0.22, 2.2, 21], "900 K": [0.021, 0.21, 2.1, 20]}, "conductivity_over_relaxation_time_by_axis_1e18_per_ohm_m_s": {"best conducting": {"300 K": [0.029, 0.29, 2.8, 28], "600 K": [0.028, 0.28, 2.8, 27], "900 K": [0.027, 0.27, 2.7, 26]}, "second": {"300 K": [0.028, 0.28, 2.8, 23], "600 K": [0.026, 0.26, 2.5, 22], "900 K": [0.024, 0.24, 2.3, 21]}, "third": {"300 K": [0.013, 0.13, 1.3, 14], "600 K": [0.013, 0.13, 1.3, 14], "900 K": [0.013, 0.13, 1.3, 13]}}, "fermi_level_above_the_conduction_band_bottom_eV": {"300 K": [-0.11, -0.05, 0.02, 0.18], "600 K": [-0.27, -0.15, -0.02, 0.17], "900 K": [-0.46, -0.28, -0.09, 0.15]}, "conductivity_mass_in_electron_masses": {"300 K": [1.2, 1.2, 1.2, 1.3], "600 K": [1.3, 1.3, 1.3, 1.3], "900 K": [1.3, 1.3, 1.3, 1.4]}, "seebeck_mass_in_electron_masses": {"300 K": [1.9, 1.9, 1.9, 2.0], "600 K": [1.9, 1.9, 2.0, 1.8], "900 K": [1.9, 1.9, 1.9, 1.7]}, "highest_power_factor_over_relaxation_time_1e10_W_per_m_K2_s": {"300 K": 9.8, "600 K": 25, "900 K": 37}, "doping_at_that_power_factor_per_cm3": {"300 K": 5e+20, "600 K": 5e+20, "900 K": 7e+20}, "seebeck_coefficient_at_that_power_factor_microvolt_per_K": {"300 K": -96, "600 K": -149, "900 K": -165}, "with_a_coefficient_of_at_least_100_microvolt_per_K": {"highest_power_factor_over_relaxation_time_1e10_W_per_m_K2_s": {"300 K": 9.8}, "doping_at_that_power_factor_per_cm3": {"300 K": 4e+20}, "seebeck_coefficient_at_that_power_factor_microvolt_per_K": {"300 K": -100}}, "gap_of_these_bands_eV": 2.65}, "ground_state": {"method": "r²SCAN", "program": "dft", "energy_above_hull_meV_per_atom": 0, "magnetic_order": "none"}, "notes_on_the_results": {"notes": ["The bands have a gap of 2.65 eV, against a gap of 2.74 eV without spin–orbit coupling.", "Within 0.3 eV of their bottom, the conduction bands have minima at a point near k = (0.1, 0.99, 0.08) (2 valleys). Here k is in the reciprocal axes of the conventional cell. Valleys with a barrier of under 15 meV between them count as one.", "The highest power factor is sought among the dopings of 10¹⁷ to 10²¹ per cm³ that give the coefficient the carriers' own sign, and leave the Fermi level within 0.5 eV of the gap. At 300 K its coefficient is under 100 μV/K in size, so the carriers' own conduction of heat would leave a poor thermoelectric.", "The remaining notes are on the crystal's structure and ground state.", "Without spin–orbit coupling, a wide gap in r²SCAN of an oxide of Bi is typically within about 10% of the measured edge of absorption."]}, "run_times": {"this_property": ["r²SCAN+SOC single point with band energies, 2 runs (8 atoms, 48 k-points): 14 s (bands at 72 k-points) and 30 s (bands at 169 k-points) on 16 vCPUs (AMD EPYC).", "BoltzTraP2, band interpolation and Boltzmann transport (8 atoms, 9 bands, 213 irreducible k-points): 4 s on 4 vCPUs (AMD EPYC).", "BoltzTraP2, band interpolation and search for valleys (8 atoms, 9 bands, 213 irreducible k-points): 2 s on 4 vCPUs (AMD EPYC).", "Together these used 12 vCPU-minutes."]}}